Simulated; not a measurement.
{"formula": "Ca4Ga3Ge", "space_group": "Pmm2", "property": "relaxed structure and formation energy", "method": {"name": "r²SCAN", "program": "dft", "known_error": "On alloys and other crystals with few anions or none in our tests, it missed measured formation enthalpies by 0.05 eV per atom and volumes by 1.5% on average. Its competing phases and elements may have used one too. Put on one zero, their energies agreed within 0.13 meV per atom in nine of ten, but about one magnetic run in fifty ended in another state."}, "notes": ["A learned potential took the relaxation's first steps, and DFT finished it. No distortion of lower symmetry was looked for, except any that an order of spins or orbitals brings, so the crystal may be unstable against one.", "The hull is built from a list of measured and predicted phases of these elements, in the same method. Most of those were relaxed by a learned potential and then loosely by DFT, which in a few left the potential's cell as it was.", "The states at the Fermi level are averaged over about 0.1 eV.", "A label such as Ca1 counts that element's sites, in the structure's order.", "The formation energy is relative to fcc Ca, α-Ga and diamond Ge.", "Our list of phases has no other structure of this formula, so none was compared."], "structure": {"cell": {"a": 4.211, "b": 4.452, "c": 11.047}, "sites": [["Ca", "1a", 0, 0, 0], ["Ca", "1b", 0, 0.5, 0.4995], ["Ca", "1c", 0.5, 0, 0.2792], ["Ca", "1d", 0.5, 0.5, 0.7833], ["Ga", "1a", 0, 0, 0.7048], ["Ga", "1b", 0, 0.5, 0.2087], ["Ga", "1c", 0.5, 0, 0.5771], ["Ge", "1d", 0.5, 0.5, 0.0691]], "relaxed_in": "r²SCAN", "before_relaxation": {"source": "a calculated one from the Alexandria database", "space_group": "Pmm2", "cell": {"a": 4.175, "b": 4.478, "c": 11.225}, "sites": [["Ca", "1a", 0, 0, 0], ["Ca", "1b", 0, 0.5, 0.4968], ["Ca", "1c", 0.5, 0, 0.2785], ["Ca", "1d", 0.5, 0.5, 0.7848], ["Ga", "1a", 0, 0, 0.7106], ["Ga", "1b", 0, 0.5, 0.2085], ["Ga", "1c", 0.5, 0, 0.569], ["Ge", "1d", 0.5, 0.5, 0.068]]}}, "values": {"formation_energy_eV_per_atom": -0.61, "energy_above_hull_meV_per_atom": 22, "cohesive_energy_eV_per_atom": 3.2, "band_gap_eV": 0.0, "states_at_fermi_level_per_eV_per_atom": 0.5, "unenhanced_sommerfeld_coefficient_mJ_per_K2_per_mol_of_atoms": 1.17, "density_g_per_cm3": 3.55, "volume_Å3_per_atom": 25.89, "magnetic_order": "none", "dimensions_of_bonding": 3, "is_polar": true, "nearest_neighbours_Å": {"Ga–Ga": 2.53, "Ga–Ge": 2.61, "Ca–Ga": 3.16, "Ca–Ge": 3.16}, "neighbours": {"Ca1": "4 Ge at 3.16 Å, 3 Ga (2 at 3.20 and 1 at 3.26 Å) and 6 Ca (2 at 3.73 and 4 at 3.89 Å)", "Ca2": "7 Ga (6 at 3.18 and 1 at 3.21 Å) and 6 Ca (2 at 3.78 and 4 at 3.91 Å)", "Ca3": "5 Ga (4 at 3.16 and 1 at 3.29 Å), 2 Ge at 3.22 Å and 6 Ca (2 at 3.73 and 4 at 3.91 Å)", "Ca4": "1 Ge at 3.16 Å, 6 Ga at 3.18 Å and 6 Ca (2 at 3.78 and 4 at 3.89 Å)", "Ga1 and Ga3": "2 Ga at 2.53 Å (112° apart) and 7 Ca at 3.18 to 3.29 Å", "Ga2": "2 Ge at 2.61 Å (108° apart) and 7 Ca (4 at 3.16, 2 at 3.20 and 1 at 3.21 Å)", "Ge": "2 Ga at 2.61 Å (108° apart) and 7 Ca (5 at 3.16 and 2 at 3.22 Å)"}, "lowest_mixture_of_other_formulas": [{"formula": "Ca3Ga5", "space_group": "Cmcm", "share_of_atoms": 0.5, "formation_energy_eV_per_atom": -0.588, "structure_is_from": "the Materials Project"}, {"formula": "Ca2Ge", "space_group": "Pnma", "share_of_atoms": 0.375, "formation_energy_eV_per_atom": -0.723, "structure_is_from": "the Materials Project"}, {"formula": "CaGa", "space_group": "Cmcm", "share_of_atoms": 0.125, "formation_energy_eV_per_atom": -0.534, "structure_is_from": "the Materials Project"}], "energy_above_that_mixture_meV_per_atom": 22}, "notes_on_the_results": {"notes": ["The relaxed crystal is itself among the listed phases, one from Alexandria.", "No lower state came from starting with parallel or opposed spins."]}, "run_times": {"relaxation_and_ground_state": ["The learned potential PET-MAD, first guess at the structure, which DFT may not use (8 atoms): 13 s on 4 vCPUs (Intel Xeon).", "r²SCAN single point, 10 runs (8 atoms): from 18 s (168 k-points, light settings) to 41 s (168 k-points, spin-polarised, light settings) on 4 vCPUs (AMD EPYC), summing to 4.6 min.", "r²SCAN single point, 2 runs (16 atoms, spin-polarised, light settings): 20 s (84 k-points) and 40 s (96 k-points) on 16 vCPUs (AMD EPYC).", "r²SCAN relaxation (8 atoms, 196 k-points, 6 steps): 18 s on 16 vCPUs (AMD EPYC).", "r²SCAN single point with band energies (8 atoms, 240 k-points, bands at 207 k-points): 25 s on 16 vCPUs (AMD EPYC).", "Together these used 47 vCPU-minutes."]}}